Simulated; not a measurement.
{"formula": "C6H8Cl4N4Pd", "space_group": "P2_1/c", "property": "Bader charges", "method": {"name": "r²SCAN+rVV10, with Bader's analysis of the density", "program": "our DFT code", "known_error": "In our tests on over 100 crystals, our DFT code's and VASP's mean charges of an element differed by 0.01 e in the median, and by about 0.3 e at most, in perchlorates, where our DFT code's match a calculation with all the electrons."}, "notes": ["Sites are numbered by element in the order of the structure's list, and are given only where an element's atoms differ by 0.05 e or more.", "A Bader charge is not an oxidation state: in a salt it's usually smaller, and in an alloy it also counts how the atoms share the space.", "Our own script averages the atoms' charges, and gives any maximum of the density on a bond between two like atoms of a non-metal or metalloid to those atoms."], "caution": "The crystal's structure or ground state is in some doubt; see the notes after the results.", "structure": {"cell": {"a": 4.649, "b": 10.574, "c": 11.854, "beta": 110.95}, "sites": [["Pd", "2a", 0, 0, 0], ["C", "4e", 0.1522, 0.1075, 0.4227], ["C", "4e", 0.1969, 0.5925, 0.8729], ["C", "4e", 0.3507, 0.0036, 0.4525], ["N", "4e", 0.0741, 0.0468, 0.6985], ["N", "4e", 0.101, 0.573, 0.168], ["H", "4e", 0.1747, 0.2011, 0.4612], ["H", "4e", 0.2539, 0.0884, 0.7679], ["H", "4e", 0.2622, 0.6891, 0.8651], ["H", "4e", 0.2983, 0.6218, 0.2162], ["Cl", "4e", 0.2597, 0.1487, 0.1442], ["Cl", "4e", 0.3498, 0.6559, 0.5999]], "relaxed_in": "r²SCAN+rVV10", "starting_structure": "a measured one from the Crystallography Open Database"}, "values": {"mean_charges_e": {"Pd": 0.68, "C": 0.34, "N": -0.84, "H": 0.36, "Cl": -0.57}, "charges_of_unlike_sites_e": {"C1": 0.48, "C2": 0.49, "C3": 0.06, "H1": 0.2, "H2": 0.54, "H3": 0.18, "H4": 0.54}, "mean_basin_volumes_Å3": {"Pd": 20.6, "C": 9.6, "N": 12.1, "H": 3.7, "Cl": 29.0}}, "ground_state": {"method": "r²SCAN+rVV10", "program": "our DFT code", "energy_above_hull_meV_per_atom": 209, "magnetic_order": "none"}, "notes_on_the_results": {"notes": ["The remaining notes are on the crystal's structure and ground state.", "In our tests on crystals of molecules, so narrow a gap in r²SCAN+rVV10 was typically 25 to 40% narrower than HSE06's."]}, "run_times": {"this_property": ["Our DFT code, r²SCAN+rVV10 single point with Bader charges (46 atoms, 72 k-points): 35 s on 16 vCPUs (Intel Xeon)."]}}